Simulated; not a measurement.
{"series": "Hf0.5Zr0.5O2 with 2n Y on cation sites and n anion vacancies, in a cell of 32 formula units, as a (111) film at -2% strain", "what_changes": "the number n", "about": "These values are gathered from the members' own records, and the series may have further members that aren't given here. A pair of members is compared in the methods that have both. The methods disagree on it if two put it in opposite orders, each by more than any stated margin, and it's otherwise too close to tell if one is within that margin. Signs are counted likewise. A percentage is null where the mean size is within the margin. Agreement between methods doesn't show that they're right.", "quantities": [{"quantity": "the tetragonal (P4₂/nmc) phase's energy over that of the polar phase in the film's named orientation, in meV per formula unit"}, {"quantity": "the best-oriented polar phase's energy over that of the polar phase in the film's named orientation, in meV per formula unit"}, {"quantity": "the polar phase's gap, in eV", "methods_and_checks": ["DFT, from structures that the learned potential PET-MAD proposed. Each semilocal functional has its own relaxations, and any other method is a single point on those of r²SCAN+rVV10. A film is a bulk cell, strained from its own composition's stress-free polar phase. The gap counts a defect's level. The nearest checks against measurements follow. The HSE06 gap, against a film of Hf0.5Zr0.5O2: 6% too high on 1 value (mark 10%). This met our marks."], "agreement": {"margin": 0.03, "all methods": {"on_each_pair's_order": {"agree": 3, "disagree": 0}}, "r²SCAN against r²SCAN+rVV10": {"on_each_pair's_order": {"agree": 3, "disagree": 0}, "mean_difference": 0.0333, "mean_absolute_difference_as_percent_of_the_mean_size": 1.1}, "PBEsol against r²SCAN+rVV10": {"on_each_pair's_order": {"agree": 3, "disagree": 0}, "mean_difference": -0.477, "mean_absolute_difference_as_percent_of_the_mean_size": 11.3}, "LDA against r²SCAN+rVV10": {"on_each_pair's_order": {"agree": 3, "disagree": 0}, "mean_difference": -0.483, "mean_absolute_difference_as_percent_of_the_mean_size": 11.5}, "HSE06 against r²SCAN+rVV10": {"on_each_pair's_order": {"agree": 3, "disagree": 0}, "mean_difference": 1.12, "mean_absolute_difference_as_percent_of_the_mean_size": 26.7}}}, {"quantity": "the barrier to uniform reversal by the tetragonal structure, in meV per formula unit"}, {"quantity": "the barrier to uniform reversal across the cation planes, in meV per formula unit"}, {"quantity": "the barrier on the lowest free path found, in meV per formula unit"}, {"quantity": "the polarisation that reverses by the tetragonal structure, in μC/cm²", "methods_and_checks": ["DFT, from structures that the learned potential PET-MAD proposed. Each semilocal functional has its own relaxations, and any other method is a single point on those of r²SCAN+rVV10. A film is a bulk cell, strained from its own composition's stress-free polar phase. The nearest checks against measurements follow, for r²SCAN+rVV10. The polarisation by the tetragonal route, against spontaneous ones inferred from Y-doped HfO2 films: 12% off on 3 values (mark 20%). This met our marks. That polarisation, against √3 times the remanent one of (111) HfO2 films with Ce, Y or Zr: 2.1 times as large on 5 values (mark 20%); the changes are 46% off; 2 of 2 go the right way. This missed our marks. A remanent value counts only the part of a film that is polar and switches."], "agreement": {"margin": 0.3, "all methods": {"on_each_pair's_order": {"agree": 1, "disagree": 0}}, "r²SCAN against r²SCAN+rVV10": {"on_each_pair's_order": {"agree": 1, "disagree": 0}, "mean_difference": -1.7, "mean_absolute_difference_as_percent_of_the_mean_size": 3.1}, "PBEsol against r²SCAN+rVV10": {"on_each_pair's_order": {"agree": 1, "disagree": 0}, "mean_difference": 0.45, "mean_absolute_difference_as_percent_of_the_mean_size": 0.8}, "LDA against r²SCAN+rVV10": {"on_each_pair's_order": {"agree": 1, "disagree": 0}, "mean_difference": 2.25, "mean_absolute_difference_as_percent_of_the_mean_size": 4.1}}}, {"quantity": "the polarisation that reverses across the cation planes, in μC/cm²", "methods_and_checks": ["DFT, from structures that the learned potential PET-MAD proposed. Each semilocal functional has its own relaxations, and any other method is a single point on those of r²SCAN+rVV10. A film is a bulk cell, strained from its own composition's stress-free polar phase. The nearest checks against measurements follow, for r²SCAN+rVV10. The polarisation by the tetragonal route, against spontaneous ones inferred from Y-doped HfO2 films: 12% off on 3 values (mark 20%). This met our marks. That polarisation, against √3 times the remanent one of (111) HfO2 films with Ce, Y or Zr: 2.1 times as large on 5 values (mark 20%); the changes are 46% off; 2 of 2 go the right way. This missed our marks. A remanent value counts only the part of a film that is polar and switches."], "agreement": {"margin": 0.3, "all methods": {"on_each_pair's_order": {"agree": 0, "disagree": 0, "too_close_to_tell": 1}}, "r²SCAN against r²SCAN+rVV10": {"on_each_pair's_order": {"agree": 0, "disagree": 0, "too_close_to_tell": 1}, "mean_difference": 1.25, "mean_absolute_difference_as_percent_of_the_mean_size": 1.9}, "PBEsol against r²SCAN+rVV10": {"on_each_pair's_order": {"agree": 0, "disagree": 0, "too_close_to_tell": 1}, "mean_difference": 0.0, "mean_absolute_difference_as_percent_of_the_mean_size": 0.3}, "LDA against r²SCAN+rVV10": {"on_each_pair's_order": {"agree": 0, "disagree": 0, "too_close_to_tell": 1}, "mean_difference": -0.1, "mean_absolute_difference_as_percent_of_the_mean_size": 0.5}}}]}